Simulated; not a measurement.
{"step": "CH3CH(CH3)NCH2* → CH3CH(CH3)NCH* + H*", "face": "NiAl(100)", "about": "Part of a network of reactions for the thermal atomic layer deposition of NiAl on itself. The slab was cut from the crystal at rev-vdW-DF2's lattice (a = 2.881 Å), and is 8.6 Å thick, with its lowest 57% of atoms held and Al outermost. In rev-vdW-DF2 its surface energy is 26% above that of the lowest face that was tried, (110), at chemical potentials midway between those of the film's equilibria with its two neighbouring solids. In rev-vdW-DF2's tests of this slab with Cl, CO and an adatom, a finer k-mesh than the energies' moved an energy of adsorption by up to 0.02 eV (1.4%), a wider cell (where the site was the same) by 0.007 eV (0.4%), and more held layers by 0.03 eV (1.9%), where the percentages are of those energies' mean size.", "method": "Plane-wave PAW DFT in our DFT code. rev-vdW-DF2 made the structures and vibrations, from starts that learned potentials proposed, and r²SCAN+rVV10, optB88-vdW and RPBE are single points on those structures. optB88-vdW is close kin to rev-vdW-DF2, so their agreement shows little, and RPBE has no dispersion, so it binds large fragments too weakly. A star marks what is adsorbed. Each fragment is alone in its cell on a clean face, where a film that grows is crowded and rough. Energies are electronic, with no zero-point energy unless they say so. The slab is Al48Ni36, with its lowest 48 atoms held, in a cell of 1.00 nm² by 27.5 Å, with a dipole correction. Its k-mesh is 2×2 shifted for structures and 3×3 shifted for energies, which are extrapolated from a Gaussian smearing of 0.2 eV. Each energy had a search for lower electronic states. rev-vdW-DF2's also tested for a magnet, and the other methods have spin only where it found one. Wavenumbers are with the slab held still, so by the reduced mass the stretch of a bond to one of its atoms is too low, by up to about half where that atom is much the lighter. Reactants and products are each at their lowest found, and apart, from runs that aren't among those timed here. Free molecules and solids were relaxed in rev-vdW-DF2 too, in cells and meshes of their own, and each method has one cutoff for them and the slab. Atoms count as bonded within 1.22 times the sum of their covalent radii plus 0.1 Å, and hollows of different stacking aren't told apart.", "search": "The learned potential PET-MAD began 18 scans and 40 guesses with the bonds half made, and refined the lowest, which it also tried at 24 other places. Another learned potential climbed from 32 copies of the lowest tops. DFT tried 2 of the lowest paths, and a lower one may exist. Moves between sites and conformers are taken to be faster than the step. One calculator jumped between all these structures, which is the likely cause of any warning on its trajectory's energy.", "known_errors": ["Against 15 barriers of small molecules on Ru, Rh, Ir and NiAl, derived from measurements (three are those of functionals that match molecular beams, one of them RPBE), the mean absolute error was 0.41 eV (46% of the mean size) in rev-vdW-DF2, 0.50 (55%) in r²SCAN+rVV10, 0.35 (39%) in optB88-vdW and 0.16 (18%) in RPBE. On average rev-vdW-DF2 put the 7 from the gas 0.56 eV (77%) too low, the 5 splittings on the surface 0.29 eV (31%) too low and the 3 recombinations 0.28 eV (22%) too high. In rev-vdW-DF2, 29 differences between them of over 0.2 eV (0.87 on average) were 58% off, and 86% had the right sign. So rev-vdW-DF2 missed our pass mark (0.2 eV and 25%, with differences under 50% off and 85% right in sign). RPBE met it. Trends between faces are barely tested. No measured case had a halogen, a precursor or a large ligand, or was on Mo or a silicide.", "A random 162 steps were searched again on PET-MAD alone, about three times as hard and from another seed. In rev-vdW-DF2 its top was over 0.1 eV lower (about 14% of a typical barrier) in 24, and that much higher in 11. Only 10 of the lower ones were converged saddles that lead to the products, and those were at most 0.5 eV lower.", "As a test of the program alone, VASP made r²SCAN+rVV10 single points on the same structures for 1099 steps of smaller fragments without spin. Its barriers differed from our DFT code's by a mean 0.004 eV (0.6% of their mean size), and by at most 0.03."], "outcome": "The top is a saddle that was converged on DFT's forces, with a negative curvature along its mode. DFT relaxations from its two sides gave the structures before and after it. Those could stop at 0.05 eV/Å, so either may be a shelf and no true minimum.", "top_above_the_reactants_eV": {"rev-vdW-DF2": 0.65, "r²SCAN+rVV10": 0.69, "optB88-vdW": 0.66, "RPBE": 0.62, "range": "0.07 eV, 11% of their mean size (0.04 eV without RPBE)"}, "top_above_the_free_molecule_eV": {"rev-vdW-DF2": -2.1, "r²SCAN+rVV10": -2.28, "optB88-vdW": -2.19, "RPBE": -1.04, "range": "1.24 eV, 65% of their mean size (0.18 eV without RPBE)", "signs": "agree"}, "reaction_energy_eV": {"rev-vdW-DF2": -0.33, "r²SCAN+rVV10": -0.31, "optB88-vdW": -0.39, "RPBE": -0.26, "range": "0.13 eV, 40% of their mean size (0.08 eV without RPBE)", "signs": "agree"}, "rates": {"about": "By transition-state theory, at kT/h over the highest in free energy of the top and the two sides, with no tunnelling, diffusion or count of equivalent paths. Where two fragments meet, a constant is per site, and is to be multiplied by both coverages. The adsorbate's atoms vibrate harmonically on a rigid slab, with imaginary modes and those under 50 cm⁻¹ raised to that, which understates the entropy of what is loosely bound.", "°C": [200, 300, 400], "forward": {"rev-vdW-DF2_zero_point_change_to_the_top_eV": -0.15, "rev-vdW-DF2_prefactor_over_the_top_at_300_°C_per_s": "1.1e+13", "log10_rate_constant_per_s": {"rev-vdW-DF2": [7.7, 8.6, 9.4], "r²SCAN+rVV10": [7.3, 8.4, 9.1], "optB88-vdW": [7.6, 8.6, 9.3], "RPBE": [8.0, 8.9, 9.6], "range": [0.7, 0.5, 0.5], "range_without_RPBE": [0.4, 0.2, 0.3]}}, "backward": {"rev-vdW-DF2_zero_point_change_to_the_top_eV": -0.01, "rev-vdW-DF2_prefactor_over_the_top_at_300_°C_per_s": "1.3e+13", "log10_rate_constant_per_s": {"rev-vdW-DF2": [2.8, 4.6, 5.9], "r²SCAN+rVV10": [2.6, 4.4, 5.7], "optB88-vdW": [2.0, 4.0, 5.4], "RPBE": [3.8, 5.4, 6.6], "range": [1.8, 1.4, 1.2], "range_without_RPBE": [0.8, 0.6, 0.5]}}, "from_the_gas": {"about": "Of an ideal gas that is trapped at every collision, and then either leaves or takes this step, on 15 sites a nm².", "collisions_per_site_and_s_at_10_Pa": [9600.0, 8700.0, 8000.0], "log10_chance_per_collision": {"rev-vdW-DF2": [0.0, 0.0, 0.0], "r²SCAN+rVV10": [0.0, 0.0, 0.0], "optB88-vdW": [0.0, 0.0, 0.0], "RPBE": [0.0, 0.0, 0.0], "range": [0.0, 0.0, 0.0], "range_without_RPBE": [0.0, 0.0, 0.0]}}}, "in_rev-vdW-DF2": {"apart": {"CH3CH(CH3)NCH2*": "C to 1 Al; N to 2 Al", "CH3CH(CH3)NCH*": "C to 2 Al; N to 2 Al", "H*": "H to 1 Al"}, "along_the_path": {"before": {"eV_against_the_top_on_the_structures_mesh": -0.28, "parting_C1–H3_Å": 1.11, "bonded": "C to 1 Al; N to 1 Al"}, "top": {"eV_against_the_top_on_the_structures_mesh": 0.0, "parting_C1–H3_Å": 1.55, "bonded": "C to 1 Al; H to 1 Al; N to 1 Al"}, "after": {"eV_against_the_top_on_the_structures_mesh": -0.36, "parting_C1–H3_Å": 2.95, "bonded": "C to 1 Al; H to 1 Al; N to 1 Al"}}, "at_the_top": {"bonds_to_the_slab_Å": {"C1–Al(s)": [2.02], "H3–Al(s)": [1.77], "N4–Al(s)": [1.94]}, "own_bonds_Å": {"C1–N4": 1.35, "N4–C5": 1.48, "C5–C7": 1.53, "C5–C11": 1.52}, "bader_charge_e": -1.6, "bader_charges_e": {"C1": -0.09, "N4": -1.37, "C5": 0.35, "C7": 0.01, "C11": 0.01}, "work_function_eV": {"clean": 4.22, "with_it": 3.68}, "largest_move_of_a_slab_atom_Å": 0.15, "wavenumbers_cm-1": "731i 46 67 105 152 172 232 254 308 333 393 463 483 636 817 833 861 896 914 927 1106 1117 1153 1222 1233 1300 1329 1341 1361 1390 1420 1426 1439 1444 2885 2902 2921 2922 2980 2987 3002 3014", "structure_Å": "C1 0.00 0.00 1.81; H2 0.31 0.44 2.77; H3 -1.04 1.13 1.56; N4 -0.59 -1.21 1.89; C5 -1.13 -1.64 3.20; H6 -0.49 -1.16 3.96; C7 -2.56 -1.15 3.40; H8 -2.64 -0.07 3.23; H9 -2.90 -1.36 4.43; H10 -3.25 -1.66 2.71; C11 -1.02 -3.15 3.37; H12 0.01 -3.50 3.20; H13 -1.33 -3.45 4.38; H14 -1.67 -3.68 2.65; Al(s) 0.86 0.36 0.02; Al(s) -1.57 1.87 0.05; Al(s) -0.78 -1.98 0.12"}}, "notes": ["No barrier was sought between the gas and its adsorbed state."], "run_times": ["a search for a fragment's poses with the learned potential PET-MAD (98 atoms): 678 s on 16 vCPUs (AMD EPYC).", "a search for a step's saddles with the learned potential PET-MAD (98 atoms): 830 s on 16 vCPUs (Intel Xeon).", "rev-vdW-DF2 search for a saddle and its ends in our DFT code, with the learned potential PET-MAD choosing the steps (98 atoms): 1,197 s on 16 vCPUs (Intel Xeon).", "rev-vdW-DF2 relaxation of a slab in our DFT code (84 atoms): 53 s on 16 vCPUs (Intel Xeon).", "rev-vdW-DF2 single point on a slab in our DFT code, with a search for lower electronic states, 3 runs (84 to 98 atoms): 37 to 739 s each on 16 vCPUs (AMD EPYC, Intel Xeon).", "r²SCAN+rVV10 single point on a slab in our DFT code, with a search for lower electronic states, 2 runs (84 to 98 atoms): 130 to 269 s each on 16 vCPUs (AMD EPYC, Intel Xeon).", "optB88-vdW single point on a slab in our DFT code, with a search for lower electronic states, 2 runs (84 to 98 atoms): 58 to 73 s each on 16 vCPUs (Intel Xeon).", "RPBE single point on a slab in our DFT code, with a search for lower electronic states, 2 runs (84 to 98 atoms): 44 to 45 s each on 16 vCPUs (AMD EPYC, Intel Xeon).", "searches for saddles and their ends with a learned potential, and not DFT (98 atoms): 24 s on one shared H100.", "rev-vdW-DF2 force constants of an adsorbate by finite differences in our DFT code, 3 runs (98 atoms): 559 to 834 s each on 16 vCPUs (Intel Xeon)."]}